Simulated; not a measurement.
{"formula": "Na3Sc2NpS6", "space_group": "C2/m", "property": "Bader charges", "method": {"name": "r²SCAN, with Bader's analysis of the density", "program": "our DFT code", "known_error": "In our tests on over 100 crystals, our DFT code's and VASP's mean charges of an element differed by 0.01 e in the median, and by about 0.3 e at most, in perchlorates, where our DFT code's match a calculation with all the electrons."}, "notes": ["A Bader charge is not an oxidation state: in a salt it's usually smaller, and in an alloy it also counts how the atoms share the space.", "Our own script averages the atoms' charges, and gives any maximum of the density on a bond between two like atoms of a non-metal or metalloid to those atoms.", "The values leave out spin–orbit coupling.", "The remaining notes are on the crystal's structure and ground state.", "A partly filled 5f shell has several states in r²SCAN, and a calculation can end in one that is up to 0.1 eV per atom above the lowest, with another gap and another ranking of the magnetic orders.", "The ground state's moments on neptunium are the spins alone, without the orbital moments that spin–orbit coupling brings. The real moments on neptunium, and their order, may be quite different, or they may vanish.", "r²SCAN puts the filled 5f levels of neptunium too high and the empty ones too low, so the real gap may be much wider than r²SCAN's.", "The ground state's two gaps alone don't show whether spin–orbit coupling has inverted the bands.", "With spin–orbit coupling a gap in r²SCAN is usually too narrow, unless the bands are inverted, so it needn't be nearer the real one than the gap without.", "r²SCAN can choose the wrong magnetic order, or give one to a crystal that really has none."], "values": {"mean_charges_e": {"Na": 0.86, "Sc": 1.88, "Np": 1.89, "S": -1.37}, "mean_basin_volumes_Å3": {"Na": 9.2, "Sc": 10.3, "Np": 20.2, "S": 31.5}}, "structure": {"cell": {"a": 6.711, "b": 11.642, "c": 6.965, "beta": 108.87}, "sites": [["Na", "2a", 0, 0, 0], ["Na", "4g", 0, 0.3352, 0], ["Sc", "4h", 0, 0.1677, 0.5], ["Np", "2d", 0, 0.5, 0.5], ["S", "4i", 0.2227, 0, 0.7227], ["S", "8j", 0.2496, 0.3239, 0.7215]], "relaxed_in": "r²SCAN", "starting_structure": "a calculated one from the Alexandria database"}, "ground_state": {"method": "r²SCAN", "program": "our DFT code", "energy_above_hull_meV_per_atom": 15, "magnetic_order": "antiferromagnetic"}, "run_times": {"this_property": ["Our DFT code, r²SCAN single point with Bader charges (24 atoms, 90 k-points, spin-polarised): 3.2 min on 16 vCPUs (Intel Xeon)."]}}